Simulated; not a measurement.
{"formula": "ThZnAsN", "space_group": "R-3m", "property": "relaxed structure and formation energy", "method": {"name": "r²SCAN", "program": "our DFT code", "known_error": "On compounds other than oxides and halides in our tests, it missed measured formation enthalpies by 0.06 eV per atom and volumes by 1.6% on average. Its competing phases and elements may have used any of our builds. Put on one zero, their energies agreed within 0.13 meV per atom in nine of ten, but about one magnetic run in fifty ended in another state."}, "notes": ["A learned potential took the relaxation's first steps, and DFT finished it. No distortion of lower symmetry was looked for, except any that an order of spins or orbitals brings, so the crystal may be unstable against one.", "The values with spin–orbit coupling rest on a further run, with no atom moved. All the others leave it out. In our tests on ThN and ThTe, the coupling raised the formation energy by 0.01 eV per atom in our DFT code, but by 0.06 and 0.03 in VASP.", "The hull is built from a list of measured and predicted phases of these elements, in the same method. Most of those were relaxed by a learned potential and then loosely by DFT, which in a few left the potential's cell as it was.", "In our tests the cohesive energies of Th to Cm missed by up to 1 eV per atom.", "The formation energy is relative to fcc Th, hcp Zn, black As (not its usual form) and N₂ molecules.", "Thorium has no stable isotope, so this crystal is radioactive."], "structure": {"cell": {"a": 4.067, "c": 32.103}, "sites": [["Th", "6c", 0, 0, 0.1215], ["Zn", "6c", 0, 0, 0.3045], ["As", "6c", 0, 0, 0.3862], ["N", "6c", 0, 0, 0.1946]], "relaxed_in": "r²SCAN", "before_relaxation": {"source": "a calculated one, made by putting other elements into a structure from the Materials Project or the Crystallography Open Database and relaxing it with the learned potential PET-OMat", "space_group": "R-3m", "cell": {"a": 4.095, "c": 32.085}, "sites": [["Th", "6c", 0, 0, 0.1217], ["Zn", "6c", 0, 0, 0.3042], ["As", "6c", 0, 0, 0.3871], ["N", "6c", 0, 0, 0.1947]]}}, "values": {"formation_energy_eV_per_atom": -1.316, "energy_above_hull_meV_per_atom": 0, "cohesive_energy_eV_per_atom": 5.08, "band_gap_eV": 0.97, "gap_is_direct": false, "least_direct_gap_eV": 1.07, "density_g_per_cm3": 8.37, "volume_Å3_per_atom": 19.16, "magnetic_order": "none", "formation_energy_with_spin_orbit_eV_per_atom": -1.316, "band_gap_with_spin_orbit_eV": 0.88, "least_direct_gap_with_spin_orbit_eV": 1.0, "dimensions_of_bonding": 3, "is_polar": false, "nearest_neighbours_Å": {"Th–N": 2.35, "Zn–As": 2.47}, "neighbours": {"Th": "4 N (1 at 2.35 and 3 at 2.41 Å), 3 As at 3.22 Å and 3 Th at 3.73 Å", "Zn": "4 As (3 at 2.47 and 1 at 2.62 Å) and 3 Zn at 2.99 Å [ZnAs₄ tetrahedron]", "As": "4 Zn (3 at 2.47 and 1 at 2.62 Å) and 3 Th at 3.22 Å", "N": "4 Th (1 at 2.35 and 3 at 2.41 Å)"}, "shortest_distances_of_other_pairs_Å": {"Th–Zn": 3.79}, "lowest_mixture_of_other_formulas": [{"formula": "Th2AsN2", "space_group": "C2/m", "share_of_atoms": 0.625, "formation_energy_eV_per_atom": -1.751, "structure_is_from": "our own calculations"}, {"formula": "Zn3As2", "space_group": "I4_1/acd", "share_of_atoms": 0.312, "formation_energy_eV_per_atom": -0.221, "structure_is_from": "the Materials Project"}, {"formula": "Zn", "share_of_atoms": 0.062}], "energy_above_that_mixture_meV_per_atom": -153}, "notes_on_the_results": {"notes": ["Through its 3 As and 4 N, Th shares edges with 9 Th and 3 Zn, and corners with 6 Zn. Through its 4 As, Zn shares edges with 3 Th and 3 Zn, and corners with 6 Th and 6 Zn (Zn–As–Zn 111°).", "Another structure of this formula, one from our own calculations in space group P4/nmm, lies 4 meV per atom below the crystal, which counts as a tie, and has nearly the same volume.", "The relaxed crystal is itself among the listed phases, one from Alexandria.", "No moments survive from a start with parallel spins.", "The band gap is indirect, from the zone-boundary point k = (0, 0, 1.5) to Γ. At their nearest, the two edges' k-points lie 0.29 Å⁻¹ apart. The least direct gap lies at Γ. Here k is in the reciprocal axes of the conventional cell.", "At its size, the gap in r²SCAN is typically 20 to 40% too narrow, by our tests, and can be under half the real one."]}, "run_times": {"relaxation_and_ground_state": ["Our DFT code, r²SCAN single point, 3 runs (8 atoms): from 6 s (100 k-points, spin-polarised) to 11 s (338 k-points) on 4 vCPUs, summing to 23 s.", "Our DFT code, r²SCAN relaxation (8 atoms, 100 k-points, 7 steps): 7 s on 4 vCPUs (AMD EPYC).", "Our DFT code, r²SCAN single point with band energies, 2 runs (8 atoms, 169 k-points): 6 s (bands at 6 k-points) and 14 s (bands at 88 k-points) on 4 vCPUs.", "Our DFT code, r²SCAN+SOC single point with band energies (8 atoms, 100 k-points, bands at 9 k-points): 17 s on 4 vCPUs (Intel Xeon).", "Together these used 4.5 vCPU-minutes."]}}